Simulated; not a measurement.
{"what": "The least recoil energy that knocks AlF₂ off a surface, as in sputtering and in the ion step of plasma atomic layer etching", "surface": "a rearranged form of amorphous Al₂O₃ with F", "kick": "It's given to the group AlF₂, led by its Al, with ligands that it shared with its neighbours, along the outward normal. All its atoms get the same velocity, whereas a real collision usually hits one. Of a recoil of the Al alone, only 42% would be the motion of the group as a whole, so its threshold could be quite different.", "series": "Other records change the material, its ending, the modifier, its coverage, the kicked atoms or the angle.", "method": "Born–Oppenheimer molecular dynamics in plane-wave PAW DFT, with r²SCAN in VASP, a cutoff of 400 eV and no dipole correction. It has Γ alone, Gaussian smearing of 0.08 eV, whose free energy it follows, and the PAW files Al, F, H and O.", "search": "The kicked atoms are given one common velocity, and the rest start still, at 0 K. Velocity Verlet moves them on VASP's forces, with no thermostat and a time step that keeps each move under about 0.1 Å. As bonds stretch, the electrons are solved again from spin-polarised starts, and a lower state is taken. A trial near the threshold then goes back to about where that state became the lower. The energy that it still gains is added to the outward motion of the kicked atoms and their ligands. A trial ends once the leading atom has turned back, or has come clear, with whatever it carries, by 2.5 Å more than the covalent radii's sum and at least 4 Å, or by 0.8 Å less once it's over the whole slab and pulled by under 0.2 eV/Å. One that does neither in 1.6 ps or 700 steps, or that nears the slab's next image, counts as not leaving. One that is clear counts as leaving if it has energy to spare. That is its kinetic energy along the normal, less the binding that remains and the numerical drift of the total energy, of which a hot molecule, or one with atoms that weren't kicked, is charged only its rise's share. The binding comes from the slab and the fragment calculated apart, each neutral and as it stands. Kicks are tried until one that takes it off and one that doesn't lie within 6%. That assumes that a stronger kick never does less, which can fail where the atom runs into others or can take them with it. Where that seemed likely, a weaker kick was tried too.", "limits": "This is one site and one direction, and counts only the first flight. What leaves is taken to be neutral, and the electrons stay in their lowest state that was found. Their total spin is free to change, which a real flight may be too quick for, and would then cost more. There are no vibrations, which would spread the threshold, and no spin–orbit coupling, which would lower it for a heavy open-shell atom. It isn't the ion energy at which sputtering begins, since an ion passes on only part of its energy, and that has to be turned outwards.", "check_against_measurements": "Three thresholds in r²SCAN were checked against electron-beam damage. A threshold's largest part is the energy to free an atom, which was checked by 24 elements' cohesive energies, without zero-point or spin–orbit terms. In r²SCAN those are a mean of 0.36 eV (6%) off, and the differences between elements 0.51 eV (25%), of which 94% have the right sign. The three thresholds meet the marks that were set beforehand, and those differences miss theirs, of 20%. Neither check has a surface of this sort, so it's unchecked.", "slab": "Al₃₆F₈H₆O₅₃, over 111 Å². The slab was cut from a glass that the learned potential PET-MAD-S 1.6 quenched from the melt, and that r²SCAN+rVV10 relaxed to zero stress. Its lower part is held, and carries three split water molecules. That potential placed the water, and annealed the slab, and r²SCAN+rVV10 then chose among several forms. The top's F atoms took the places of the hydroxyls from four split water molecules. This is one patch of 1.1 nm² of one glass, whose sites differ from each other and from other patches'. All that, and any count in its name, describes the surface as it was first made. A further search with nothing added, on learned potentials and then in DFT, found a rearranged form, which is the start here. Its energy against the first, in eV a cell, is -1.16 in r²SCAN+rVV10, -1.45 in RPBE and -1.20 in rev-vdW-DF2. Back bonds broken: 5 Al–O and 3 Al–F. New ones: 3 Al–F and 3 Al–O. Some F has gone into the slab, down to 3.6 Å under its top cation. A real surface needn't have this form. Its lattice is r²SCAN+rVV10's, from our DFT code. Its free atoms were relaxed in r²SCAN in VASP, to a largest force of 0.04 eV/Å.", "threshold_in_r²SCAN": {"eV": 22.0, "between_eV": [21.65, 22.45], "found": "as the middle of those two kicks, to within 1.8%", "the_Al_leaves_just_above_it_as": "AlF₂", "ratio_to_the_frozen_removal_energy": 1.68}, "the_kicked_atoms": {"about": "In r²SCAN, before the kick. Bonds are judged by distance, up to 1.25 times the covalent radii's sum, but none is counted between a compound's cations, and only one for an H on a non-metal. Bader's charges scatter by about 0.1 e between like atoms.", "kicked_mass_Da": 65.0, "depth_of_the_Al_under_the_highest_atom_Å": 2.99, "bonds_to_the_rest_Å": {"Al–O": [1.81, 1.91, 1.97, 1.98], "F–Al": [1.82, 1.85]}, "bonds_within_the_group_Å": {"Al–F": [1.82, 1.93]}, "Bader_charges_e": {"the_kicked_Al": 2.53, "the_whole_group": 0.77, "mean_of_the_atoms_that_hold_it": {"Al": 2.5, "O": -1.65}}, "the_slab's_gap_on_these_k_points_eV": 4.74}, "frozen_removal_energy": {"about": "The energy to take the kicked atoms far away with every atom frozen, theirs and the slab's, as single points on the r²SCAN structure. The slab and the free atoms are each neutral, and each the lowest that a few starting spins led to. The other methods start from r²SCAN's electronic states, and only rVV10 has long-range dispersion. Nothing relaxes, so it's more than a desorption energy.", "eV": {"r²SCAN": 13.09, "r²SCAN+rVV10": 13.39, "PBEsol": 12.38, "RPBE": 10.66, "HSE06": 13.0}, "the_methods": "agree that it costs energy", "spread_eV": 2.72, "spread_%_of_r²SCAN's": 20.8, "moments_in_r²SCAN_μB": {"free AlF₂": 1, "the slab that is left": 1.0}}, "trials_in_r²SCAN": [{"kick_eV": 18.62, "outcome": "the Al turned back", "after_fs": 227, "steps_calculated": 106, "highest_rise_of_the_group's_centre_Å": 4.67, "drift_of_the_total_energy_%_of_the_kick": 2.6}, {"kick_eV": 20.13, "outcome": "the Al turned back", "after_fs": 270, "steps_calculated": 127, "highest_rise_of_the_group's_centre_Å": 5.07, "drift_of_the_total_energy_%_of_the_kick": 2.6}, {"kick_eV": 21.65, "outcome": "the Al turned back", "after_fs": 170, "steps_calculated": 92, "highest_rise_of_the_group's_centre_Å": 5.42, "drift_of_the_total_energy_%_of_the_kick": 1.3}, {"kick_eV": 22.45, "outcome": "AlF₂ leaves", "after_fs": 132, "steps_calculated": 88, "highest_rise_of_the_group's_centre_Å": 6.27, "kinetic_energy_along_the_normal_eV": 3.52, "binding_that_remains_eV": 0.14, "spare_eV": 3.26, "gained_by_changes_of_spin_state_eV": 0.04, "drift_of_the_total_energy_%_of_the_kick": 0.6}, {"kick_eV": 23.28, "outcome": "AlF₂ leaves", "after_fs": 101, "steps_calculated": 79, "highest_rise_of_the_group's_centre_Å": 5.52, "kinetic_energy_along_the_normal_eV": 5.55, "binding_that_remains_eV": 0.14, "spare_eV": 5.25, "gained_by_changes_of_spin_state_eV": 0.02, "drift_of_the_total_energy_%_of_the_kick": 0.9}], "the_slowest_flight_that_left": {"about": "In r²SCAN, after the kick of 22.45 eV. The rise, the kinetic energy and the pull are along the normal, for the centre of mass of the kicked atoms with any ligands that hung on them, less any that have broken away. Their moment is that within the PAW spheres, which hold only part of it.", "columns": ["fs", "rise_Å", "kinetic_energy_eV", "the_cell's_potential_energy_eV", "pull_back_eV_per_Å", "moment_μB"], "rows": [[6.69, 0.54, 20.4, 2.02, 6.16, 0.0], [13.68, 1.06, 16.97, 4.96, 6.47, 0.0], [20.86, 1.54, 14.13, 6.76, 5.09, 0.0], [29.38, 2.07, 11.85, 8.05, 3.66, 0.0], [37.49, 2.54, 10.33, 9.06, 3.02, 0.0], [47.6, 3.07, 8.68, 10.02, 3.07, 0.0], [57.02, 3.53, 7.24, 11.87, 3.08, 0.0], [69.46, 4.07, 5.68, 12.34, 2.53, 0.0], [80.54, 4.51, 4.76, 13.6, 1.66, 0.11], [95.97, 5.06, 4.04, 14.33, 0.83, 0.25], [110.27, 5.55, 3.74, 14.56, 0.38, 0.29], [124.94, 6.03, 3.58, 15.16, 0.32, 0.23]], "hardest_pull_eV_per_Å": 6.72, "at_a_rise_of_Å": 0.89, "as_AlF₂_comes_clear": {"angle_from_the_normal_deg": 27, "kinetic_energy_of_its_sideways_motion_eV": 0.89, "kinetic_energy_of_its_rotation_and_vibration_eV": 0.81, "kinetic_energy_of_the_slab_eV": 2.47, "largest_move_of_an_atom_of_the_slab_Å": 2.31}}, "tests_of_the_method": {"The frozen removal energy in r²SCAN on a shifted 2×2 mesh": {"eV": 13.08, "difference_eV": -0.01, "difference_%": 0.0}}, "structure": {"about": "In Å, with atoms counted from 0.", "cell": [[10.363, 0.0, 0.0], [-0.074, 10.699, 0.0], [0.0, 0.0, 25.4]], "symbols": ["Al", "Al", "O", "O", "O", "Al", "O", "Al", "O", "O", "O", "Al", "O", "O", "O", "Al", "O", "Al", "Al", "Al", "Al", "O", "O", "O", "O", "Al", "O", "O", "O", "Al", "O", "Al", "O", "Al", "Al", "O", "O", "O", "O", "Al", "O", "O", "Al", "O", "H", "H", "O", "H", "H", "O", "H", "H", "Al", "Al", "O", "O", "O", "O", "O", "Al", "O", "Al", "Al", "O", "O", "Al", "O", "Al", "O", "Al", "Al", "O", "Al", "O", "Al", "O", "O", "Al", "Al", "O", "Al", "O", "O", "O", "Al", "O", "Al", "Al", "O", "O", "Al", "Al", "O", "O", "O", "F", "F", "F", "F", "F", "F", "F", "F"], "positions": [[1.776, 5.05, 4.104], [1.059, 2.227, 4.485], [7.309, 9.059, 3.923], [9.895, 2.857, 3.856], [2.843, 6.349, 4.106], [8.641, 10.293, 4.097], [2.407, 3.369, 4.13], [9.449, 4.684, 4.081], [7.394, 1.112, 4.008], [9.609, 8.793, 4.656], [0.419, 4.942, 5.326], [3.141, 7.388, 5.432], [5.21, 2.731, 4.013], [3.776, 9.044, 5.201], [1.708, 0.529, 4.281], [8.071, 7.672, 4.858], [9.387, 0.712, 5.424], [8.473, 2.212, 4.85], [3.864, 3.176, 5.336], [5.698, 9.097, 4.78], [2.936, 10.63, 5.5], [1.593, 7.613, 6.329], [4.031, 1.361, 5.509], [7.882, 4.029, 4.639], [8.667, 6.339, 3.703], [10.305, 8.272, 6.16], [9.011, 7.104, 6.36], [6.329, 7.542, 5.528], [4.096, 6.629, 6.674], [0.954, 4.024, 6.782], [0.801, 2.328, 6.245], [0.226, 0.58, 6.739], [2.728, 4.054, 6.619], [5.694, 1.061, 4.626], [6.879, 4.149, 6.114], [1.936, 10.629, 6.955], [9.971, 9.604, 7.252], [5.972, 10.427, 5.972], [5.134, 4.168, 6.174], [5.875, 6.843, 7.183], [7.274, 5.504, 7.122], [7.605, 2.534, 6.503], [4.009, 4.947, 7.604], [0.467, 5.129, 2.828], [0.559, 4.656, 2.0], [9.216, 6.821, 3.071], [5.081, 10.394, 3.52], [5.632, 10.403, 2.731], [5.85, 3.325, 3.611], [9.748, 10.666, 2.761], [9.607, 0.713, 2.198], [1.074, 0.032, 3.696], [8.891, 5.938, 7.686], [1.949, 7.225, 8.035], [10.119, 4.625, 7.927], [5.207, 5.763, 8.671], [2.472, 5.643, 8.563], [9.887, 1.321, 8.223], [0.261, 7.442, 8.69], [5.952, 10.183, 7.724], [2.327, 1.406, 9.437], [9.736, 4.351, 9.748], [2.55, 10.398, 8.685], [8.641, 5.891, 9.496], [2.71, 8.535, 8.901], [10.032, 9.144, 8.902], [6.325, 8.404, 8.232], [8.185, 1.786, 8.0], [0.599, 5.505, 10.536], [5.814, 2.834, 11.829], [0.463, 1.204, 9.764], [4.432, 10.56, 8.654], [5.068, 5.817, 10.424], [0.86, 10.187, 9.584], [3.581, 2.547, 9.855], [3.339, 4.043, 10.67], [8.795, 8.553, 10.0], [7.004, 8.412, 9.936], [2.828, 8.298, 10.676], [7.217, 0.479, 8.469], [8.932, 2.544, 12.015], [3.487, 6.651, 10.887], [9.433, 1.133, 10.956], [6.472, 6.938, 10.762], [2.317, 5.364, 10.32], [6.113, 4.517, 11.19], [4.944, -0.034, 10.424], [7.846, 10.913, 11.475], [4.881, 1.727, 10.744], [6.495, 9.962, 10.719], [9.962, 7.014, 10.425], [7.644, 5.523, 11.054], [8.774, 4.119, 11.288], [7.282, 1.835, 12.006], [3.63, 9.714, 11.137], [8.88, 6.652, 11.841], [1.113, 7.953, 11.174], [9.795, 2.575, 13.418], [4.32, 3.224, 8.436], [5.055, 3.026, 13.286], [8.34, 9.924, 12.709], [8.274, 3.189, 9.05], [10.861, 3.005, 10.037]], "held_atoms": [0, 1, 2, 3, 4, 5, 6, 7, 8, 9, 10, 11, 12, 13, 14, 15, 16, 17, 18, 19, 20, 21, 22, 23, 24, 25, 26, 27, 28, 29, 30, 31, 32, 33, 34, 35, 36, 37, 38, 39, 40, 41, 42, 43, 44, 45, 46, 47, 48, 49, 50, 51], "kicked_atoms": [90, 95, 96], "direction_of_the_kick": [0, 0, 1], "moves_of_over_0.2_Å_by_the_end_of_the_trial_at_22.45_eV": {"Al 52": [0.0, 0.22, 0.16], "Al 53": [-0.42, 0.07, 0.33], "O 54": [-0.13, -0.13, -0.11], "O 56": [-0.54, 0.38, 0.92], "O 58": [-0.39, 0.01, -0.12], "O 60": [-0.18, 0.26, 0.05], "Al 61": [-0.28, -0.22, -0.15], "O 63": [-0.12, -0.25, -0.04], "O 68": [0.81, 0.55, 2.09], "Al 72": [-0.22, -0.47, 0.0], "Al 74": [-0.28, 0.22, 0.39], "O 75": [0.18, 0.22, 0.43], "O 76": [-0.35, 0.71, -0.04], "Al 77": [-0.19, 0.08, -0.03], "Al 78": [0.68, -0.08, -0.32], "O 79": [-0.31, 0.14, 0.07], "O 81": [0.38, 0.04, 0.22], "Al 84": [-0.01, 0.29, 0.91], "O 85": [0.06, -0.19, -0.19], "Al 87": [0.07, -0.15, -0.3], "O 88": [-0.26, 0.04, 0.14], "O 89": [-0.21, -0.06, 0.09], "Al 90": [1.38, -0.79, 6.5], "Al 91": [-0.11, -0.06, -0.27], "O 93": [-0.06, -0.18, -0.35], "O 94": [-0.12, 0.09, -0.2], "F 95": [1.05, -1.19, 5.28], "F 96": [0.71, -0.97, 6.93], "F 97": [-0.22, 0.29, -0.02], "F 98": [-0.43, 0.26, 0.3], "F 101": [-0.18, -0.08, -0.15], "F 102": [0.12, 0.57, 0.33]}}, "run_times": ["r²SCAN relaxation in VASP (103 atoms): 289 s on 32 vCPUs (Intel Xeon).", "single point in VASP (r²SCAN), 6 runs (100 to 103 atoms): 47 to 759 s each on 32 vCPUs (AMD EPYC, Intel Xeon).", "single points of a free atom or molecule in VASP, in several spin states (r²SCAN), 3 runs (3 atoms): 42 to 53 s each on 16 vCPUs (AMD EPYC).", "a leg of a r²SCAN trajectory in VASP, 8 runs (103 atoms): 863 to 4,750 s each on 32 vCPUs (AMD EPYC, Intel Xeon).", "single points in VASP (r²SCAN, r²SCAN+rVV10, PBEsol, RPBE), 2 runs (100 to 103 atoms): 62 to 196 s each on 32 vCPUs (AMD EPYC, Intel Xeon).", "single points of a free atom or molecule in VASP, in several spin states (r²SCAN, r²SCAN+rVV10, PBEsol, RPBE) (3 atoms): 67 s on 16 vCPUs (AMD EPYC).", "r²SCAN single point in VASP, with Bader's charges by critic2 (103 atoms): 87 s on 32 vCPUs (AMD EPYC).", "single points in VASP (r²SCAN, HSE06), 2 runs (100 to 103 atoms): 308 to 773 s each on 32 vCPUs (AMD EPYC, Intel Xeon).", "single points of a free atom or molecule in VASP, in several spin states (r²SCAN, HSE06) (3 atoms): 79 s on 16 vCPUs (AMD EPYC)."]}